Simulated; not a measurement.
{"formula": "Cs2MgPu2Se6", "space_group": "C2/m", "property": "Bader charges", "method": {"name": "r²SCAN+rVV10, with Bader's analysis of the density", "program": "our DFT code", "known_error": "In our tests on over 100 crystals, our DFT code's and VASP's mean charges of an element differed by 0.01 e in the median, and by about 0.3 e at most, in perchlorates, where our DFT code's match a calculation with all the electrons."}, "notes": ["A Bader charge is not an oxidation state: in a salt it's usually smaller, and in an alloy it also counts how the atoms share the space.", "Our own script averages the atoms' charges, and gives any maximum of the density on a bond between two like atoms of a non-metal or metalloid to those atoms.", "The values leave out spin–orbit coupling.", "The remaining notes are on the crystal's structure and ground state.", "A partly filled 5f shell has several states in r²SCAN, and a calculation can end in one that is up to 0.1 eV per atom above the lowest, with another gap and another ranking of the magnetic orders.", "r²SCAN puts the filled 5f levels of plutonium too high and the empty ones too low, so the real gap may be much wider than r²SCAN's.", "With spin–orbit coupling a gap in r²SCAN+rVV10 is usually too narrow, so it needn't be nearer the real one than the gap without.", "r²SCAN+rVV10 can choose the wrong magnetic order, or give one to a crystal that really has none."], "caution": "The crystal's structure or ground state is in some doubt; see the notes after the results.", "structure": {"cell": {"a": 7.196, "b": 12.161, "c": 8.746, "beta": 104.98}, "sites": [["Cs", "4g", 0, 0.1673, 0], ["Mg", "2c", 0, 0, 0.5], ["Pu", "4h", 0, 0.3334, 0.5], ["Se", "4i", 0.27, 0, 0.3188], ["Se", "8j", 0.2261, 0.1655, 0.6797]], "relaxed_in": "r²SCAN+rVV10", "starting_structure": "a calculated one from the Alexandria database"}, "values": {"mean_charges_e": {"Cs": 0.8, "Mg": 1.69, "Pu": 1.84, "Se": -1.16}, "mean_basin_volumes_Å3": {"Cs": 38.4, "Mg": 6.5, "Pu": 19.9, "Se": 38.0}}, "ground_state": {"method": "r²SCAN+rVV10", "program": "our DFT code", "energy_above_hull_meV_per_atom": 58, "magnetic_order": "ferromagnetic", "kind_of_order_is_decided_in_this_method": false}, "notes_on_the_results": {"notes": ["The basins leave out 5% of the cell, where the density is under 0.001 electrons per bohr³.", "The remaining notes are on the crystal's structure and ground state.", "The ground state's moments on plutonium are the spins alone, without the orbital moments that spin–orbit coupling brings. The real moments on plutonium, and their order, may be quite different, or they may vanish.", "The magnetic order is undecided, since the lowest states are too close to rank with confidence."]}, "run_times": {"this_property": ["Our DFT code, r²SCAN+rVV10 single point with Bader charges (11 atoms, 144 k-points, spin-polarised): 2.0 min on 16 vCPUs (Intel Xeon)."]}}